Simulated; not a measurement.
{"formula": "Pt5CuAg2", "space_group": "I4/mmm", "property": "plasma frequency and Fermi velocity", "method": {"name": "r²SCAN", "program": "The DFT code and BoltzTraP2 26.3.1", "known_error": "In our tests on 28 metals, its plasma frequencies missed the measured ones by 13% in the median and were mostly too high, most of all in the magnets Fe and FeSn, at 1.7 and 2.6 times the measured."}, "notes": ["BoltzTraP2 interpolated the bands from 2669 irreducible k-points. The sums over the Fermi surface are at 300 K, without spin–orbit coupling. The plasma frequency is Drude's, unscreened. All electrons are taken to have one mean free path λ, which isn't calculated. Correlations that make electrons heavier are left out."], "values": {"plasma_frequency_eV": 4.53, "rms_fermi_velocity_1e5_m_per_s": 3.73, "resistivity_times_mean_free_path_1e-16_ohm_m2": 12.4, "lowest_plasma_frequency_eV": 3.05, "highest_plasma_frequency_eV": 5.11, "resistivity_times_mean_free_path_along_best_axis_1e-16_ohm_m2": 9.58, "resistivity_times_mean_free_path_along_worst_axis_1e-16_ohm_m2": 30.5}, "structure": {"cell": {"a": 3.91, "c": 16.008}, "sites": [["Pt", "2a", 0, 0, 0], ["Pt", "8g", 0, 0.5, 0.1169], ["Cu", "2b", 0, 0, 0.5], ["Ag", "4e", 0, 0, 0.2498]], "relaxed_in": "r²SCAN", "starting_structure": "a calculated one from the Alexandria database"}, "ground_state": {"method": "r²SCAN", "program": "dft", "energy_above_hull_meV_per_atom": 53, "magnetic_order": "none"}, "notes_on_the_results": {"notes": ["The plasma frequency is 5.11 eV in the ab plane and 3.05 along c, with a root mean square of 4.53. On their own k-mesh, these sums have 0.86 states per eV and atom at the Fermi level.", "The resistivity times λ is 9.58 × 10⁻¹⁶ Ω m² in the ab plane and 30.5 along c, with a harmonic mean of 12.4."]}, "run_times": {"this_property": ["r²SCAN single point with band energies, 2 runs (8 atoms, 400 k-points): 20 s (bands at 65 k-points) and 31 s (bands at 161 k-points) on 4 vCPUs (Intel Xeon).", "r²SCAN single point with band energies, 9 runs (8 atoms, 400 k-points): from 8 s to 33 s (both of those: bands at 320 k-points) on 16 vCPUs, summing to 2.0 min.", "BoltzTraP2, band interpolation and Boltzmann transport, 5 runs (8 atoms, 8 bands): from 10 s (65 irreducible k-points) to 94 s (2,669 irreducible k-points) on 4 vCPUs (AMD EPYC), summing to 2.5 min.", "Together these used 46 vCPU-minutes."]}}